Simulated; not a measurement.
{"formula": "RbVH2Cl8", "space_group": "P-1", "property": "spin–orbit splittings at the band edges", "method": {"name": "r²SCAN with spin–orbit coupling", "program": "dft", "known_error": "In our tests on 11 semiconductors with no atom heavier than tellurium, r²SCAN's split-off energies were typically 5% under the measured ones (in Carrier and Wei, arXiv:cond-mat/0403409), while its gaps are usually too narrow, and its spin splittings have had only one test against measurement (Sakano et al., arXiv:1205.3005)."}, "notes": ["The bands, and so the gap, were made self-consistent with spin–orbit coupling, with no atom moved.", "The crystal has an inversion, which with time reversal keeps every level twofold, so no band's spins are split.", "Coordinates of k are in the reciprocal axes of the conventional cell."], "caution": "The crystal's structure or ground state is in some doubt; see the notes after the results.", "structure": {"cell": {"a": 6.003, "b": 6.172, "c": 8.487, "alpha": 61.64, "beta": 91.44, "gamma": 81.73}, "sites": [["Rb", "1a", 0, 0, 0], ["V", "1b", 0, 0, 0.5], ["H", "2i", 0.6151, 0.5394, 0.2823], ["Cl", "2i", 0.3043, 0.0039, 0.6559], ["Cl", "2i", 0.1037, 0.2991, 0.2442], ["Cl", "2i", 0.2064, 0.6976, 0.4512], ["Cl", "2i", 0.4478, 0.3251, 0.8905]], "relaxed_in": "r²SCAN+rVV10", "starting_structure": "a calculated one from the Alexandria database"}, "values": {"r²SCAN_gap_without_the_coupling_eV": 1.07, "r²SCAN_gap_with_the_coupling_eV": 1.07, "valence_top_at": "near k = (−0.4, 0.21, 0.56)", "conduction_bottom_at": "zone-boundary point k = (0, 0.5, 0)", "valence_spin_splitting_meV": 0, "valence_spin_splitting_coefficient_α_eV_Å": 0, "conduction_spin_splitting_meV": 0, "conduction_spin_splitting_coefficient_α_eV_Å": 0}, "ground_state": {"method": "r²SCAN+rVV10", "program": "dft", "energy_above_hull_meV_per_atom": 18, "magnetic_order": "none"}, "notes_on_the_results": {"notes": ["Without the coupling, neither edge is a threefold level that lies clear of the other bands, so no split-off energy is given.", "The remaining notes are on the crystal's structure and ground state.", "The crystal's relaxation moved far from the starting structure.", "The crystal's strongest bonds, judged by their lengths, formed layers before its relaxation, and now form a three-dimensional network.", "At its size, the gap in r²SCAN+rVV10 is typically 20 to 40% too narrow, by our tests, and can be under half the real one."]}, "run_times": {"this_property": ["r²SCAN single point (12 atoms, 45 k-points): 18 s on 4 vCPUs (Intel Xeon).", "r²SCAN single point (12 atoms, 144 k-points): 11 s on 16 vCPUs (AMD EPYC).", "r²SCAN single point with band energies, 3 runs (12 atoms, 45 k-points): from 5 s (bands at 66 k-points) to 7 s (bands at 145 k-points) on 16 vCPUs, summing to 18 s.", "r²SCAN+SOC single point with band energies (12 atoms, 45 k-points, with a search for the band edges over many further k-points): 10 s on 16 vCPUs (Intel Xeon).", "Together these used 12 vCPU-minutes."]}}